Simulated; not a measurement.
{"formula": "Fe2Rh6B", "space_group": "Fm-3m", "property": "plasma frequency and Fermi velocity", "method": {"name": "r²SCAN", "program": "The DFT code and BoltzTraP2 26.3.1", "known_error": "In our tests on 28 metals, its plasma frequencies missed the measured ones by 13% in the median and were mostly too high, most of all in the magnets Fe and FeSn, at 1.7 and 2.6 times the measured."}, "notes": ["BoltzTraP2 interpolated the bands from 413 irreducible k-points. The sums over the Fermi surface are at 300 K, without spin–orbit coupling. The plasma frequency is Drude's, unscreened. All electrons are taken to have one mean free path λ, which isn't calculated. Correlations that make electrons heavier are left out.", "These are the figures of the magnetic order that is given, and can change much with that order.", "The remaining notes are on the crystal's structure and ground state.", "r²SCAN puts the magnetic metals Cr, Fe and Co too low in energy beside many of their compounds, so one that has been made can seem unstable, most of all where that element is among its competing phases.", "r²SCAN can give a metal moments that are too large, or that the real one lacks, and can choose the wrong order."], "values": {"plasma_frequency_eV": 4.98, "rms_fermi_velocity_1e5_m_per_s": 4.61, "resistivity_times_mean_free_path_1e-16_ohm_m2": 9.74, "spin_polarisation_of_current_percent": 27}, "structure": {"cell": {"a": 7.784}, "sites": [["Fe", "8c", 0.25, 0.25, 0.25], ["Rh", "24e", 0.2586, 0, 0], ["B", "4a", 0, 0, 0]], "relaxed_in": "r²SCAN", "starting_structure": "a calculated one from the Alexandria database"}, "ground_state": {"method": "r²SCAN", "program": "dft", "energy_above_hull_meV_per_atom": 30, "magnetic_order": "ferromagnetic"}, "notes_on_the_results": {"notes": ["The mean plasma frequency is 3.97 eV for the majority spin and 3.01 eV for the minority spin, which add in squares. In these sums the two spins have 0.38 and 0.20 states per eV and atom, with root-mean-square velocities of 4.54 and 4.75 × 10⁵ m/s. With one relaxation time, the current's spin polarisation is 27%, in favour of the majority spin."]}, "run_times": {"this_property": ["r²SCAN single point with band energies (9 atoms, 9×9×9 k-mesh, bands at 35 k-points, spin-polarised): 23 s on 4 vCPUs (AMD EPYC).", "r²SCAN single point with band energies, 6 runs (9 atoms, 9×9×9 k-mesh, spin-polarised): from 9 s (bands at 72 k-points) to 26 s (bands at 320 k-points) on 16 vCPUs (AMD EPYC), summing to 1.9 min.", "BoltzTraP2, band interpolation and Boltzmann transport, 4 runs (9 atoms, 21 bands): from 12 s (35 irreducible k-points) to 19 s (413 irreducible k-points) on 4 vCPUs (Intel Xeon), summing to 66 s.", "Together these used 36 vCPU-minutes."]}}